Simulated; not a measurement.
{"formula": "Zn8Si", "space_group": "I4/mmm", "property": "plasma frequency and Fermi velocity", "method": {"name": "r²SCAN", "program": "The DFT code and BoltzTraP2 26.3.1", "known_error": "In our tests on 28 metals, its plasma frequencies missed the measured ones by 13% in the median and were mostly too high, most of all in the magnets Fe and FeSn, at 1.7 and 2.6 times the measured."}, "notes": ["BoltzTraP2 interpolated the bands from 7017 irreducible k-points. The sums over the Fermi surface are at 300 K, without spin–orbit coupling. The plasma frequency is Drude's, unscreened. All electrons are taken to have one mean free path λ, which isn't calculated. Correlations that make electrons heavier are left out."], "structure": {"cell": {"a": 8.24, "c": 3.837}, "sites": [["Zn", "8h", 0.3328, 0.3328, 0], ["Zn", "8i", 0.3349, 0, 0], ["Si", "2a", 0, 0, 0]], "relaxed_in": "r²SCAN", "starting_structure": "a calculated one from the Alexandria database"}, "values": {"plasma_frequency_eV": 10.03, "rms_fermi_velocity_1e5_m_per_s": 14.4, "resistivity_times_mean_free_path_1e-16_ohm_m2": 7.29, "lowest_plasma_frequency_eV": 9.8, "highest_plasma_frequency_eV": 10.47, "resistivity_times_mean_free_path_along_best_axis_1e-16_ohm_m2": 6.58, "resistivity_times_mean_free_path_along_worst_axis_1e-16_ohm_m2": 7.71}, "ground_state": {"method": "r²SCAN", "program": "dft", "energy_above_hull_meV_per_atom": 114, "magnetic_order": "none"}, "notes_on_the_results": {"notes": ["The plasma frequency is 9.80 eV in the ab plane and 10.47 along c, with a root mean square of 10.03. On their own k-mesh, these sums have 0.27 states per eV and atom at the Fermi level.", "The resistivity times λ is 7.71 × 10⁻¹⁶ Ω m² in the ab plane and 6.58 along c, with a harmonic mean of 7.29."]}, "run_times": {"this_property": ["r²SCAN single point with band energies, 2 runs (9 atoms, 320 k-points): 19 s (bands at 159 k-points) and 23 s (bands at 78 k-points) on 4 vCPUs (Intel Xeon).", "r²SCAN single point with band energies, 16 runs (9 atoms, 320 k-points): from 8 s (bands at 320 k-points) to 31 s (bands at 806 k-points) on 16 vCPUs, summing to 5.0 min.", "BoltzTraP2, band interpolation and Boltzmann transport, 5 runs (9 atoms, 6 bands): from 13 s (78 irreducible k-points) to 47 s (2,418 irreducible k-points) on 4 vCPUs (Intel Xeon), summing to 1.7 min.", "BoltzTraP2, band interpolation and Boltzmann transport (9 atoms, 6 bands, 7,017 irreducible k-points): 4.0 min on 32 vCPUs (AMD EPYC).", "Together these used 3.6 vCPU-hours."]}}